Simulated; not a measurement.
{"series": "one dangling bond's passivants (at H114, a dangling bond on Ge, backed by two Ge and one O) in a stack of Al₂O₃ on Ge(001), by the passivant", "what_changes": "the passivant", "about": "These values are gathered from the members' own records, and the series may have further members that aren't given here. A pair of members is compared in the methods that have both. The methods disagree on it if two put it in opposite orders, each by more than any stated margin, and it's otherwise too close to tell if one is within that margin. Signs are counted likewise. A percentage is null where the mean size is within the margin. Agreement between methods doesn't show that they're right.", "quantities": [{"quantity": "the binding energy against the free atoms or radicals, in eV, with the Fermi level at mid-gap in Ge", "methods_and_checks": ["Plane-wave PAW DFT, with waves that fade out about a cutoff of 510 eV and end at 561, the one k-point (¼, ¼, ¼) and 0.01 eV of Gaussian smearing. The meta-GGA r²SCAN and the screened hybrid HSE06 each relaxed all the atoms, at a fixed lattice. The learned potential PET-MAD proposed the forms. Each defect is in its lowest held charge, and a group such as OH is whole unless a note says otherwise. A layer's band edges are calculated apart, in the same functional on a k-mesh, and lined up by the potential at its inner atoms. They are the bulk material's, and lack a thin layer's confinement, though a monolayer's are those of the lone sheet. A crystal's have r²SCAN's shift from spin–orbit coupling, which nothing else has, and a glass's lie in the tails of its bands. Against 10 measured activation energies of H₂'s reaction with dangling bonds and of the H's loss, with zero-point terms, HSE06 was 0.35 eV off on average (16% of their size). That missed our marks, but beat predicting no change between like cases. The others' mean misses were: HISS 0.36 eV (17%), r²SCAN 0.39 eV (18%). At the Si and Ge of a channel, its barriers counted from H₂ in the gas were on average 0.33 eV too low (21%), and its energies to free an H atom 0.48 eV too high (18%). Some of the measured barriers count from H₂ dissolved in the oxide, which could move that first error by 0.1 eV (6%) either way. Those are all in Si, SiGe, SiC or SiO₂, and no other material's, passivant's or step's energy was checked. r²SCAN's anharmonic X–H stretches were on average 2.6% from 12 measured ones, some of them on free surfaces. That failed our check, as it did no better between like cases than predicting no change. Against 10 measured levels of dangling bonds at Si and SiC under SiO₂, HSE06 was 0.58 eV off on average (28% of the gap). That failed our check, as it did no better between like cases than predicting no change. On Si its +1/0 levels were on average 0.31 eV too low (28%), and its 0/−1 levels 0.13 eV too high (12%). On SiC those of a C adatom over a second-layer C, which may not be the measured centre, were 2.01 eV too high (62%). Against 46 measured levels of main-group defects in bulk crystals, placed in the middle of such stacks' channels, HSE06 gave a value for 43, and was 0.13 eV off on average (7% of the gap). That missed our marks, but beat predicting no change between like cases. Against 24 measured levels of transition metals placed likewise, HSE06 was 0.18 eV off on average (13% of the gap). That passed our check. Against 9 measured levels in insulators, which are less surely assigned, HSE06 gave a value for 7, and was 0.54 eV off on average (8% of the insulator's calculated gap), mostly too low. That missed our marks, but beat predicting no change between like cases. Against 36 measured valence offsets at insulators, HSE06 was 0.73 eV off on average (36% of their size), mostly too low. That missed our marks, but beat predicting no change between like cases. HSE06's isotropic hyperfine couplings were a median of 22% from 9 measured ones. That missed our marks, but beat predicting no change between like cases. For Al₂O₃ on Ge(001), the HSE06 barrier for holes from Ge into amorphous Al₂O₃, as a mean over its interfaces, is 0.90 eV (28%) under one laboratory's measurement. "], "members": [{"member": "Cl", "note": "At mid-gap HSE06 has the charge −1 when bare, and 0 with the passivant. The stack was built round an H atom at this site, so a larger passivant may have less room than one that was there as the insulator grew.", "HSE06": 1.68, "HISS": 1.95, "r²SCAN": 1.86}, {"member": "F", "note": "At mid-gap HSE06 has the charge −1 when bare, and 0 with the passivant. The stack was built round an H atom at this site, so a larger passivant may have less room than one that was there as the insulator grew.", "HSE06": 3.94, "HISS": 4.27, "r²SCAN": 4.13}, {"member": "H", "note": "At mid-gap HSE06 has the charge −1 when bare, and 0 with the passivant.", "HSE06": 2.7, "HISS": 3.0, "r²SCAN": 2.72}, {"member": "OH", "note": "At mid-gap HSE06 has the charge −1 when bare, and 0 with the passivant. The stack was built round an H atom at this site, so a larger passivant may have less room than one that was there as the insulator grew. In HSE06 the passivant isn't only a cap, as it also bonds to other atoms: in charge 0, Al195. Such a charge's energies aren't those of one bond.", "HSE06": 3.15, "HISS": 3.47, "r²SCAN": 3.26}], "agreement": {"margin": 0.05, "all methods": {"on_each_member's_sign": {"agree": 4, "disagree": 0}, "on_each_pair's_order": {"agree": 6, "disagree": 0}}, "HISS against HSE06": {"on_each_member's_sign": {"agree": 4, "disagree": 0}, "on_each_pair's_order": {"agree": 6, "disagree": 0}, "mean_difference": 0.305, "mean_absolute_difference_as_percent_of_the_mean_size": 10.6, "mean_absolute_difference_in_changes_between_members_as_percent_of_their_mean_size": 2.8}, "r²SCAN against HSE06": {"on_each_member's_sign": {"agree": 4, "disagree": 0}, "on_each_pair's_order": {"agree": 6, "disagree": 0}, "mean_difference": 0.125, "mean_absolute_difference_as_percent_of_the_mean_size": 4.4, "mean_absolute_difference_in_changes_between_members_as_percent_of_their_mean_size": 8.0}}}, {"quantity": "the energy that passivation takes up, in eV, with atoms exchanged with their elements and the Fermi level at mid-gap in Ge", "methods_and_checks": ["Plane-wave PAW DFT, with waves that fade out about a cutoff of 510 eV and end at 561, the one k-point (¼, ¼, ¼) and 0.01 eV of Gaussian smearing. The meta-GGA r²SCAN and the screened hybrid HSE06 each relaxed all the atoms, at a fixed lattice. The learned potential PET-MAD proposed the forms. Each defect is in its lowest held charge, and a group such as OH is whole unless a note says otherwise. A layer's band edges are calculated apart, in the same functional on a k-mesh, and lined up by the potential at its inner atoms. They are the bulk material's, and lack a thin layer's confinement, though a monolayer's are those of the lone sheet. A crystal's have r²SCAN's shift from spin–orbit coupling, which nothing else has, and a glass's lie in the tails of its bands. Against 10 measured activation energies of H₂'s reaction with dangling bonds and of the H's loss, with zero-point terms, HSE06 was 0.35 eV off on average (16% of their size). That missed our marks, but beat predicting no change between like cases. The others' mean misses were: HISS 0.36 eV (17%), r²SCAN 0.39 eV (18%). At the Si and Ge of a channel, its barriers counted from H₂ in the gas were on average 0.33 eV too low (21%), and its energies to free an H atom 0.48 eV too high (18%). Some of the measured barriers count from H₂ dissolved in the oxide, which could move that first error by 0.1 eV (6%) either way. Those are all in Si, SiGe, SiC or SiO₂, and no other material's, passivant's or step's energy was checked. r²SCAN's anharmonic X–H stretches were on average 2.6% from 12 measured ones, some of them on free surfaces. That failed our check, as it did no better between like cases than predicting no change. Against 10 measured levels of dangling bonds at Si and SiC under SiO₂, HSE06 was 0.58 eV off on average (28% of the gap). That failed our check, as it did no better between like cases than predicting no change. On Si its +1/0 levels were on average 0.31 eV too low (28%), and its 0/−1 levels 0.13 eV too high (12%). On SiC those of a C adatom over a second-layer C, which may not be the measured centre, were 2.01 eV too high (62%). Against 46 measured levels of main-group defects in bulk crystals, placed in the middle of such stacks' channels, HSE06 gave a value for 43, and was 0.13 eV off on average (7% of the gap). That missed our marks, but beat predicting no change between like cases. Against 24 measured levels of transition metals placed likewise, HSE06 was 0.18 eV off on average (13% of the gap). That passed our check. Against 9 measured levels in insulators, which are less surely assigned, HSE06 gave a value for 7, and was 0.54 eV off on average (8% of the insulator's calculated gap), mostly too low. That missed our marks, but beat predicting no change between like cases. Against 36 measured valence offsets at insulators, HSE06 was 0.73 eV off on average (36% of their size), mostly too low. That missed our marks, but beat predicting no change between like cases. HSE06's isotropic hyperfine couplings were a median of 22% from 9 measured ones. That missed our marks, but beat predicting no change between like cases. For Al₂O₃ on Ge(001), the HSE06 barrier for holes from Ge into amorphous Al₂O₃, as a mean over its interfaces, is 0.90 eV (28%) under one laboratory's measurement. "], "members": [{"member": "Cl", "note": "At mid-gap HSE06 has the charge −1 when bare, and 0 with the passivant. The stack was built round an H atom at this site, so a larger passivant may have less room than one that was there as the insulator grew.", "HSE06": -0.37, "HISS": -0.74, "r²SCAN": -0.56}, {"member": "F", "note": "At mid-gap HSE06 has the charge −1 when bare, and 0 with the passivant. The stack was built round an H atom at this site, so a larger passivant may have less room than one that was there as the insulator grew.", "HSE06": -3.16, "HISS": -3.62, "r²SCAN": -3.27}, {"member": "H", "note": "At mid-gap HSE06 has the charge −1 when bare, and 0 with the passivant.", "HSE06": -0.43, "HISS": -0.74, "r²SCAN": -0.38}, {"member": "OH", "note": "At mid-gap HSE06 has the charge −1 when bare, and 0 with the passivant. The stack was built round an H atom at this site, so a larger passivant may have less room than one that was there as the insulator grew. In HSE06 the passivant isn't only a cap, as it also bonds to other atoms: in charge 0, Al195. Such a charge's energies aren't those of one bond.", "HSE06": -2.76, "HISS": -3.24, "r²SCAN": -2.81}, {"member": "P in place of the Ge", "note": "At mid-gap HSE06 has the charge −1 when bare, and 0 with the passivant.", "HSE06": -0.38, "HISS": -0.55, "r²SCAN": -0.3}], "agreement": {"margin": 0.05, "all methods": {"on_each_member's_sign": {"agree": 5, "disagree": 0}, "on_each_pair's_order": {"agree": 7, "disagree": 1, "too_close_to_tell": 2}}, "HISS against HSE06": {"on_each_member's_sign": {"agree": 5, "disagree": 0}, "on_each_pair's_order": {"agree": 7, "disagree": 0, "too_close_to_tell": 3}, "mean_difference": -0.358, "mean_absolute_difference_as_percent_of_the_mean_size": 25.2, "mean_absolute_difference_in_changes_between_members_as_percent_of_their_mean_size": 9.7}, "r²SCAN against HSE06": {"on_each_member's_sign": {"agree": 5, "disagree": 0}, "on_each_pair's_order": {"agree": 7, "disagree": 1, "too_close_to_tell": 2}, "mean_difference": -0.044, "mean_absolute_difference_as_percent_of_the_mean_size": 6.8, "mean_absolute_difference_in_changes_between_members_as_percent_of_their_mean_size": 8.8}}}]}